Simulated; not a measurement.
{"formula": "MoO3", "space_group": "Cmcm", "property": "relaxed structure and formation energy", "method": {"name": "r²SCAN+rVV10", "program": "dft", "known_error": "On layered crystals in our tests, it missed measured formation enthalpies by 0.08 eV per atom and volumes by 1.9% on average. Its competing phases and elements may have used one too. Put on one zero, their energies agreed within 0.13 meV per atom in nine of ten, but about one magnetic run in fifty ended in another state."}, "notes": ["A learned potential took the relaxation's first steps, and DFT finished it. No distortion of lower symmetry was looked for, except any that an order of spins or orbitals brings, so the crystal may be unstable against one.", "The hull is built from a list of measured and predicted phases of these elements, in the same method. Most of those were relaxed by a learned potential and then loosely by DFT, which in a few left the potential's cell as it was.", "In our tests the cohesive energies of 22 transition metals missed by 0.4 eV per atom on average, and a compound carries its elements' errors in proportion.", "A label such as O1 counts that element's sites, in the structure's order.", "The formation energy is relative to bcc Mo and O₂ molecules."], "caution": "Some of these results are doubtful; see the notes after them.", "values": {"formation_energy_eV_per_atom": -2.047, "energy_above_hull_meV_per_atom": 47, "cohesive_energy_eV_per_atom": 5.68, "band_gap_eV": 0.34, "gap_is_direct": false, "least_direct_gap_eV": 1.22, "density_g_per_cm3": 4.87, "volume_Å3_per_atom": 12.27, "magnetic_order": "none", "dimensions_of_bonding": 2, "is_polar": false, "nearest_neighbours_Å": {"Mo–O": 1.66}, "neighbours": {"Mo": "6 O (1 at 1.66, 4 at 1.90 to 1.93 and 1 at 2.46 Å) [MoO₆ octahedron, uneven bonds, angles 74 to 106°]", "O1": "1 Mo at 1.66 Å", "O2": "2 Mo at 1.90 Å (162° apart)", "O3": "3 Mo (2 at 1.93 and 1 at 2.46 Å, the nearest two 149° apart)"}, "shortest_distances_of_other_pairs_Å": {"Mo–Mo": 3.51}, "lowest_mixture_of_other_formulas": [{"formula": "Mo9O26", "space_group": "C2/c", "share_of_atoms": 0.972, "formation_energy_eV_per_atom": -2.108, "structure_is_from": "the Materials Project"}, {"formula": "O2", "space_group": "C2/m", "share_of_atoms": 0.028, "formation_energy_eV_per_atom": -0.068, "structure_is_from": "the Materials Project"}], "energy_above_that_mixture_meV_per_atom": 4}, "measured": ["Measured on MoO3 (Pnma): band gap 2.9 eV.", "Measured on MoO3 (orthorhombic, Pnma): band gap 3.03 eV (powder, UV-vis diffuse reflectance).", "Measured on MoO3 (orthorhombic, Pnma): cohesive energy 2136 kJ/mol (atomization energy at 0 K).", "Measured on MoO3 (orthorhombic, Pnma): density 4.71 g/cm³.", "Measured on MoO3 (molybdite, Pnma): density 4.71 g/cm³ (299 K, X-ray density).", "Measured on MoO3 (Pnma): density 4.7 g/cm³ (given as relative density).", "Measured on MoO3 (orthorhombic MoO3 type, Pnma): formation enthalpy -180.3 kcal/mol (298 K).", "Measured on MoO3 (Pnma): formation enthalpy -180 kcal/mol.", "Measured on MoO3 (Pnma): optical gap 3.0 eV (optical absorption).", "Measured on MoO3 (orthorhombic alpha-MoO3, Pnma): smallest direct gap 3.2 eV (nanostructure, diffuse reflectance spectroscopy).", "Measured on MoO3 (Pnma): volume 12.68 Å³/atom (diffraction).", "Measured on MoO3 (Pnma): volume 12.68 Å³/atom (293 K, diffraction).", "Measured on MoO3 (Pnma): volume 12.69 Å³/atom (diffraction)."], "structure": {"cell": {"a": 3.744, "b": 14.083, "c": 3.725}, "sites": [["Mo", "4c", 0, 0.1058, 0.25], ["O", "4c", 0, 0.2239, 0.25], ["O", "4c", 0, 0.5847, 0.25], ["O", "4c", 0, 0.931, 0.25]], "relaxed_in": "r²SCAN+rVV10", "before_relaxation": {"source": "a calculated one from the Materials Project", "space_group": "Cmcm", "cell": {"a": 3.749, "b": 14.514, "c": 3.728}, "sites": [["Mo", "4c", 0, 0.1032, 0.25], ["O", "4c", 0, 0.2175, 0.25], ["O", "4c", 0, 0.5831, 0.25], ["O", "4c", 0, 0.9326, 0.25]]}}, "notes_on_the_results": {"notes": ["With a gap as narrow as this crystal's, r²SCAN+rVV10 can put the wrong valley lowest, as it does in Ge.", "Through its 6 O, Mo shares edges with 2 Mo, and corners with 4 Mo (Mo–O–Mo 149 to 162°).", "The strongest bonds, judged by their lengths, form layers, and the shortest contact between those is O–O at 2.74 Å.", "The crystal lies 47 meV per atom above another structure of this formula, in space group P2_1/c. That structure has a formation energy of −2.094 eV per atom and 12.6 Å³ per atom, and is listed with 16 atoms in its primitive cell. On its own mesh of k-points, that structure's gap is 2.3 eV in r²SCAN+rVV10.", "No moments survive from a start with parallel spins.", "The band gap is indirect, from the zone-boundary point k = (0.5, 0.5, 0.5) to the zone-boundary point k = (0, 1, 0). The least direct gap lies at Γ. Here k is in the reciprocal axes of the conventional cell.", "In r²SCAN+rVV10, a gap as narrow as this crystal's is often half the real one, or less."]}, "run_times": {"relaxation_and_ground_state": ["r²SCAN+rVV10 single point, 4 runs (8 atoms): from 6 s (128 k-points, spin-polarised, light settings) to 8 s (384 k-points) on 4 vCPUs (AMD EPYC), summing to 27 s.", "r²SCAN+rVV10 relaxation (8 atoms, 196 k-points, 8 steps): 11 s on 4 vCPUs (AMD EPYC).", "r²SCAN+rVV10 relaxation (8 atoms, 384 k-points, 2 steps): 6 s on 16 vCPUs (AMD EPYC).", "r²SCAN+rVV10 single point with band energies (8 atoms, 280 k-points, bands at 215 k-points): 6 s on 16 vCPUs (AMD EPYC).", "r²SCAN+rVV10 single point with band energies, 2 runs (8 atoms, 280 k-points): 8 s (bands at 27 k-points) and 8 s (bands at 11 k-points) on 4 vCPUs (AMD EPYC).", "Together these used 6.8 vCPU-minutes."]}}